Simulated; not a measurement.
{"formula": "FeV2S4", "space_group": "P1", "property": "magnetic ordering temperature, exchange couplings and magnons", "method": {"name": "r²SCAN linear response, with a classical Monte Carlo", "program": "The DFT code and UppASD 6.0.2", "known_error": "On insulators it came within a fifth of the measured ordering temperature for 10 of 16 in our first test, but within a quarter for only 3 of 11 in a second, where it gave 0.5 to 5 times the measured one."}, "notes": ["The spins are turned slightly, with all the electrons free to relax, and the energy is mapped on E = −Σ J e·e over pairs of unit vectors, so a positive J favours parallel spins.", "The response is on a k-mesh of 75 points, with 292 empty bands and a smearing of 0.05 eV.", "The Curie–Weiss temperature is much rougher than an ordering temperature, and can have the wrong sign where couplings compete.", "A coupling's neighbours are the number of such pairs that an atom of its first site has, on average.", "For Cr, Mn, Fe and Ni, r²SCAN's couplings are about 1.1 to 1.7 times too strong (judging by Alaei et al., arXiv:2504.15764). Classical spins order too low, which partly hides that in the temperature.", "An element's sites are numbered as they come in the structure.", "The remaining notes are on the crystal's structure and ground state.", "r²SCAN's large moments can open a gap in a chalcogenide or pnictide of Fe, Co or Ni that is really a metal, as FeSe is, though a real gap may also be over twice as wide.", "r²SCAN can choose the wrong magnetic order, or give one to a crystal that really has none."], "caution": "The crystal's structure or ground state is in some doubt; see the notes after the results.", "structure": {"cell": {"a": 6.503, "b": 6.695, "c": 11.966, "alpha": 88.64, "beta": 89.22, "gamma": 63.08}, "sites": [["Fe", "1a", 0, 0, 0], ["Fe", "1a", 0.0322, 0.4452, 0.2296], ["Fe", "1a", 0.2901, 0.1851, 0.4856], ["Fe", "1a", 0.5468, 0.9078, 0.7523], ["V", "1a", 0.0512, 0.8993, 0.4809], ["V", "1a", 0.2613, 0.7082, 0.2394], ["V", "1a", 0.301, 0.6516, 0.7245], ["V", "1a", 0.5123, 0.4619, 0.4904], ["V", "1a", 0.5495, 0.3925, 0.9745], ["V", "1a", 0.7637, 0.2236, 0.7411], ["V", "1a", 0.778, 0.6958, 0.9752], ["V", "1a", 0.8072, 0.1379, 0.2267], ["S", "1a", 0.1452, 0.5508, 0.5671], ["S", "1a", 0.1579, 0.0425, 0.6508], ["S", "1a", 0.16, 0.5658, 0.0656], ["S", "1a", 0.1705, 0.0585, 0.155], ["S", "1a", 0.4021, 0.3, 0.8158], ["S", "1a", 0.3951, 0.7887, 0.9026], ["S", "1a", 0.4144, 0.3198, 0.3174], ["S", "1a", 0.4144, 0.8109, 0.3994], ["S", "1a", 0.6522, 0.537, 0.1455], ["S", "1a", 0.6486, 0.0485, 0.0672], ["S", "1a", 0.6635, 0.0751, 0.5711], ["S", "1a", 0.6655, 0.5684, 0.6483], ["S", "1a", 0.897, 0.7982, 0.3184], ["S", "1a", 0.9043, 0.2882, 0.3981], ["S", "1a", 0.917, 0.8285, 0.8167], ["S", "1a", 0.9087, 0.3273, 0.8974]], "relaxed_in": "r²SCAN", "starting_structure": "a calculated one from the Alexandria database"}, "values": {"model_keeps_the_order": true, "magnon_bandwidth_meV": 323, "mean_spins_with_what_they_induce_μB": {"Fe1": 3.85, "Fe2": 4.02, "Fe3": 3.95, "Fe4": 3.8, "V1": 1.89, "V2": 1.85, "V3": 1.93, "V4": 1.85, "V5": 1.9, "V6": 1.83, "V7": 2.15, "V8": 1.81}}, "ground_state": {"method": "r²SCAN", "program": "dft", "energy_above_hull_meV_per_atom": 22, "magnetic_order": "ferrimagnetic"}, "notes_on_the_results": {"notes": ["In this calculation it is an insulator, with a gap of 0.18 eV. That is judged on a k-mesh, between whose points so narrow a gap may close. The moments on S3 (0.16 μB), S4 (0.14 μB), S5 (0.11 μB), S6 (0.13 μB), S10 (0.11 μB), S15 (0.14 μB) and S16 (0.12 μB) count as induced, and not as spins.", "All of one atom's couplings add up to: Fe1 +215, Fe2 +77.8, Fe3 +94.9, Fe4 +185, V1 +188, V2 +208, V3 +216, V4 +187, V5 +181, V6 +199, V7 +210, V8 +197 meV. In such a sum each counts as positive where it favours this order. The model fades them out between 7 and 14 Å, and each sum is of the faded ones, though the chief couplings are given whole. Couplings that aren't listed change these sums markedly. In the model, parallel spins lie 153 meV per spin above this order, with the structure held.", "In the model this order is stable against every small turn, so no spiral, canting or other order lies lower.", "The magnons are from linear spin-wave theory without anisotropy, and long waves travel at 26 km/s in the fastest direction and 12 in the slowest. The highest magnons lie above this calculation's gap of about 0.18 eV, though the theory assumes that they lie far below the electrons' own excitations. So their bandwidth may be far too high.", "With the same couplings, quantum spins that all had one S would have mean-field and Curie–Weiss temperatures (S + 1)/S times as large as these classical ones. But the model's moments differ in size, and if the real spins do too, no such factor holds.", "The remaining notes are on the crystal's structure and ground state.", "The crystal's relaxation moved far from the starting structure."]}, "run_times": {"this_property": ["r²SCAN single point (28 atoms, 32 k-points, spin-polarised, light settings): 25 s on 16 vCPUs (Intel Xeon).", "r²SCAN single point with exchange couplings (28 atoms, 75 k-points, spin-polarised): 61 min on 32 vCPUs (Intel Xeon).", "UppASD, classical Heisenberg Monte Carlo temperature scan with the model's ground state and spin waves (12 spins and 1,798 couplings per cell, supercells of some thousands of spins): 50 s on 16 vCPUs (AMD EPYC).", "Together these used 33 vCPU-hours."]}}